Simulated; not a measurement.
{"formula": "SrPd2Al", "space_group": "Pmmn", "property": "electron–phonon coupling and superconductivity", "method": {"name": "Harmonic phonons and their coupling to the electrons by linear response in r²SCAN, without spin–orbit coupling, and then the isotropic Eliashberg equations, with an assumed μ* of 0.13, the conventional value (arXiv:cond-mat/9604124), which we take at the phonons' root mean square energy", "program": "dft", "known_error": "In our tests on 39 superconductors it gave 0.3 to 5.5 times the measured transition temperature, and typically 1.3 times, on 20 its λ was typically 1.5 times the value inferred from experiment, and a few metals that hardly superconduct, or don't, got transitions of up to 12 K."}, "notes": ["The mesh of phonons stands for a supercell 11 Å wide. The electrons' smearing of 0.4 eV, with which the phonons were calculated, can hide a weak charge-density wave. For the sums over the Fermi surface, the phonons and their coupling were interpolated onto a much denser mesh.", "A transition temperature of zero means that none was found down to 0.1 K."], "caution": "Some of these results are doubtful; see the notes after them.", "values": {"electron_phonon_coupling_lambda": 0.21, "lambda_by_the_element_that_moves": {"Sr": 0.05, "Pd": 0.11, "Al": 0.05}, "three_lowest_branches_share_of_lambda_percent": 26, "most_strongly_coupled_share_of_the_zone_that_gives_half_of_lambda_percent": 45, "superconducting_temperature_K": 0.0, "superconducting_temperature_at_other_mu_star_K": {"0.10": 0, "0.16": 0}, "superconducting_temperature_anisotropic_K": 0.0, "sommerfeld_coefficient_with_phonon_enhancement_mJ_per_K2_per_mol_of_formula_units": 3.8, "states_of_both_spins_at_fermi_level_per_eV_per_atom": 0.33, "plasma_energy_eV": 4.6, "root_mean_square_fermi_speed_1e6_m_per_s": 0.74, "coupling_weighted_logarithmic_mean_phonon_energy_meV": 14, "coupling_weighted_root_mean_square_phonon_energy_meV": 20, "lambda_times_mean_square_phonon_energy_meV2": 79, "phonon_energy_below_which_half_of_lambda_lies_meV": 12, "highest_phonon_energy_meV": 41}, "structure": {"origin_choice": 2, "cell": {"a": 4.305, "b": 6.901, "c": 5.948}, "sites": [["Sr", "2a", 0.25, 0.25, 0.1408], ["Pd", "4e", 0.25, 0.0528, 0.6347], ["Al", "2b", 0.25, 0.75, 0.3794]], "relaxed_in": "r²SCAN", "starting_structure": "a calculated one from the Alexandria database"}, "ground_state": {"method": "r²SCAN", "program": "dft", "energy_above_hull_meV_per_atom": 9, "magnetic_order": "none"}, "notes_on_the_results": {"notes": ["With an eighth of the points on the mesh for the Fermi surface, λ comes out within 1%. The full mesh's density of states is within 3% of the converged one. The phonons' own mesh wasn't refined. At q = (0, 0.5, 0), q = (0, 0.5, 0.5), q = (0.5, 0.5, 0) and q = (0.5, 0.5, 0.5) in the reciprocal axes of the cell that is given, where a distortion would double the primitive cell, the phonons are merely interpolated, so an instability there could be missed."]}, "run_times": {"this_property": ["r²SCAN single point, 2 runs (8 atoms): 8 s (48 k-points) and 25 s (480 k-points) on 4 vCPUs (Intel Xeon).", "r²SCAN relaxation (8 atoms, 210 k-points, 4 steps): 13 s on 16 vCPUs (Intel Xeon).", "r²SCAN DFPT electron–phonon coupling with its ground state, Boltzmann resistivity and Eliashberg equations (8 atoms, 216 k-points, 8-point q-mesh, 4,096-point fine k- and q-mesh): 53 min on 60 vCPUs (Intel Xeon).", "Together these used 53 vCPU-hours."]}}